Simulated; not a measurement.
{"formula": "Ba6As2NS", "space_group": "P2_1/c", "property": "Bader charges", "method": {"name": "r²SCAN+rVV10, with Bader's analysis of the density", "program": "our DFT code", "known_error": "In our tests on over 100 crystals, our DFT code's and VASP's mean charges of an element differed by 0.01 e in the median, and by about 0.3 e at most, in perchlorates, where our DFT code's match a calculation with all the electrons."}, "notes": ["Sites are numbered by element in the order of the structure's list, and are given only where an element's atoms differ by 0.05 e or more.", "A Bader charge is not an oxidation state: in a salt it's usually smaller, and in an alloy it also counts how the atoms share the space.", "Our own script averages the atoms' charges, and gives any maximum of the density on a bond between two like atoms of a non-metal or metalloid to those atoms.", "Electrons between the atoms, as in an electride, count as an atom's unless the density has a maximum there."], "caution": "The crystal's structure or ground state is in some doubt; see the notes after the results.", "structure": {"cell": {"a": 7.417, "b": 8.446, "c": 13.2, "beta": 124.26}, "sites": [["Ba", "4e", 0.1041, 0.2067, 0.4391], ["Ba", "4e", 0.2408, 0.6747, 0.4394], ["Ba", "4e", 0.3557, 0.0427, 0.233], ["As", "4e", 0.204, 0.0952, 0.7485], ["N", "2a", 0, 0, 0], ["S", "2d", 0.5, 0, 0.5]], "relaxed_in": "r²SCAN+rVV10", "starting_structure": "a calculated one from the Alexandria database"}, "values": {"mean_charges_e": {"Ba": 1.2, "As": -1.92, "N": -1.87, "S": -1.5}, "charges_of_unlike_sites_e": {"Ba1": 1.23, "Ba2": 1.23, "Ba3": 1.15}, "mean_basin_volumes_Å3": {"Ba": 31.8, "As": 47.9, "N": 20.8, "S": 34.5}}, "ground_state": {"method": "r²SCAN+rVV10", "program": "our DFT code", "energy_above_hull_meV_per_atom": 66, "magnetic_order": "ferromagnetic", "kind_of_order_is_decided_in_this_method": false}, "notes_on_the_results": {"notes": ["The remaining notes are on the crystal's structure and ground state.", "The magnetic order is undecided, since a rougher run with opposed spins, which are slight within the atomic spheres, ended near or below parallel spins and wasn't followed up. DFT often gives a metal weak moments that the real one lacks, so this one's may not be real."]}, "run_times": {"this_property": ["Our DFT code, r²SCAN+rVV10 single point with Bader charges (20 atoms, 140 k-points, spin-polarised): 90 s on 16 vCPUs (Intel Xeon)."]}}